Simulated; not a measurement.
{"material": "amorphous C₄₅Si₃₉H₁₆ at 2.617 g/cm³", "family": "covalent amorphous films", "design": {"base": "C", "second": "Si", "second_percent": 39, "third": "H", "third_percent": 16, "fourth": null, "fourth_percent": 0, "packing": 105}, "nominal_atomic_percent": {"C": 45.0, "H": 16.0, "Si": 39.0}, "method": "One cell of this glass, which learned potentials quenched from the melt and DFT then relaxed. One cell's values scatter about the glass's. Springs hindered gas molecules from forming while it was hot, and where there is Si they also hinder any O from bonding to C or H. The density is an input. So fast a quench leaves far more dangling bonds than a real film has, and the composition may really crystallise or unmix. VASP then calculated the cells in r²SCAN+rVV10 at one k-point, without spin. A cell counts as relaxed if no force is over 0.15 eV/Å. A learned potential proposes how the ions follow a strain or a field, and directions in which it slides are pinned. That can leave one cell's modulus a fifth too high. The moduli are Voigt's averages, an upper bound. Neighbours are counted within 0.4 Å of the sum of their covalent radii but not across four-membered rings, and their means are over the atoms other than hydrogen. The mean bond length averages each kind of bond's median, and leaves out bonds to hydrogen. The formation energy is from the elements' crystals and molecules, whose runs had their own cutoff and k-meshes, with no correction. The electrons' responses are plain r²SCAN's. The spectrum is of independent electrons on a finer mesh, with the empty bands raised by HSE06's shift. The index is at 633 nm, from ε∞ in a finite field, with that spectrum's dispersion. A defect's absorption can pull a cell's index below √ε∞.", "check_against_measurements": {"summary": "Against measurements on deposited films, at their measured densities, this method's mean error, and its root-mean-square error in a change, were: Young's modulus 15% high and 31% (9 cases, and 4 with no value); index 31% high and 76% (10 cases, and 7 with no value); dielectric constant κ 4% low and 23% (13 cases, and 1 with no value). Over amorphous materials of all sorts, they were 1% high and 2% for 50 bond lengths, and 1% high and 13% for 53 coordination numbers. The index did no better than predicting no change. No formation energy or thermal conductivity was compared.", "properties": {"Young's modulus": {"bar": "missed, with an error in a change of 31%, against a bar of 22% and 143% for predicting no change", "least_change_taken_as_resolved": "37%"}, "dielectric constant κ": {"bar": "missed, with an error in a change of 23%, against a bar of 15% and 40% for predicting no change", "least_change_taken_as_resolved": "27%"}, "mean bond length": {"bar": "missed, with an error in a change of 2.7% among films, against a bar of 2% and 22% for predicting no change", "least_change_taken_as_resolved": "4%"}, "mean coordination number": {"bar": "missed, with an error in a change of 13% (15% among films), against a bar of 10% and 69% for predicting no change", "least_change_taken_as_resolved": "17%"}}, "failed": {"refractive index": "an error in a change of 76%, against a bar of 3.5% and 18% for predicting no change"}}, "atoms_in_the_cell": {"C": 51, "H": 18, "Si": 44}, "density_g_per_cm3": 2.617, "youngs_modulus_gpa": 251.048, "mean_coordination": 3.895, "mean_bond_length_angstrom": 1.897, "formation_energy_ev_per_atom": 0.091, "pressure_gpa": -3.762, "bulk_modulus_gpa": 136.732, "shear_modulus_gpa": 105.13, "hse06_gap_between_levels_at_gamma_ev": 0.545, "failures": ["It gave no response to a field. Its gap in r²SCAN is under 0.25 eV, which is too narrow for a finite field."], "structure_from_the_learned_potential": {"cubic_cell_side_angstrom": 10.58, "positions_angstrom": {"C": [[5.527, 0.522, 2.274], [0.014, 1.182, 3.925], [1.758, 4.07, 8.115], [6.594, 8.21, 1.424], [4.092, 4.178, 6.004], [1.704, 6.387, 10.412], [9.358, 4.061, 4.315], [4.697, 7.585, 9.339], [9.906, 2.53, 6.735], [2.93, 0.131, 3.924], [6.369, 0.518, 7.599], [10.257, 4.477, 10.472], [6.947, 10.475, 10.27], [2.673, 6.692, 7.049], [7.371, 5.536, 10.343], [1.399, 8.267, 3.608], [6.676, 3.34, 6.982], [3.81, 9.41, 7.011], [3.291, 6.005, 3.919], [3.835, 1.964, 7.99], [5.519, 6.623, 6.345], [5.27, 8.646, 4.22], [8.358, 2.597, 9.39], [5.62, 2.669, 10.272], [7.171, 3.23, 2.071], [1.888, 9.143, 9.381], [10.492, 8.373, 3.239], [2.066, 2.678, 5.376], [9.173, 10.479, 8.237], [2.582, 3.382, 0.069], [9.639, 7.484, 9.592], [4.839, 1.229, 5.263], [9.144, 8.09, 0.365], [3.998, 0.024, 10.084], [8.396, 10.469, 2.344], [9.028, 5.311, 7.707], [10.184, 5.133, 4.531], [1.282, 7.36, 7.438], [6.205, 5.131, 4.036], [0.918, 10.052, 1.431], [3.931, 3.115, 2.895], [3.582, 8.527, 1.69], [0.817, 1.49, 9.317], [8.779, 5.964, 2.407], [4.62, 4.75, 8.846], [1.209, 6.685, 1.216], [9.099, 7.414, 5.633], [7.667, 1.568, 4.65], [0.994, 10.534, 6.488], [4.881, 5.267, 1.064], [0.628, 5.243, 5.574]], "H": [[9.17, 8.5, 5.681], [9.112, 7.944, 8.747], [1.641, 8.435, 4.668], [8.836, 9.812, 7.444], [4.008, 5.828, 1.397], [6.453, 7.199, 6.37], [0.189, 9.932, 6.034], [6.293, 8.79, 4.603], [8.008, 9.865, 3.185], [6.678, 10.081, 7.305], [9.591, 9.859, 9.029], [6.053, 8.1, 0.466], [0.681, 4.251, 2.362], [0.414, 1.86, 3.143], [9.906, 1.975, 1.01], [8.091, 5.824, 7.456], [6.491, 9.656, 9.693], [8.1, 7.108, 5.921]], "Si": [[5.508, 6.031, 9.937], [7.713, 0.836, 8.91], [10.018, 2.589, 10.247], [4.276, 3.951, 10.516], [5.275, 9.089, 2.402], [7.235, 1.35, 2.868], [2.381, 2.738, 1.777], [9.561, 6.863, 3.864], [7.234, 3.522, 0.16], [1.967, 9.249, 7.48], [3.637, 8.762, 10.301], [10.292, 6.423, 6.737], [5.088, 6.712, 4.477], [5.442, 0.856, 0.376], [5.844, 4.741, 5.934], [4.327, 7.599, 7.512], [2.327, 9.624, 2.586], [2.189, 6.228, 5.359], [10.534, 0.997, 7.674], [0.108, 8.267, 1.392], [7.888, 9.464, 0.875], [3.296, 4.971, 7.577], [2.336, 2.51, 8.985], [5.362, 3.102, 8.427], [4.511, 0.248, 8.209], [10.441, 5.275, 1.596], [8.504, 3.472, 7.645], [5.484, 4.179, 2.503], [3.209, 4.006, 4.372], [2.516, 7.119, 2.56], [4.326, 1.338, 3.46], [6.503, 1.623, 6.007], [1.541, 0.963, 4.92], [3.696, 2.363, 6.218], [1.434, 4.701, 9.861], [9.065, 5.659, 9.511], [7.915, 4.541, 3.241], [1.651, 0.086, 10.346], [0.965, 7.56, 9.26], [10.16, 10.325, 2.831], [9.329, 2.242, 4.909], [0.885, 3.613, 6.521], [7.832, 6.844, 1.125], [4.195, 9.983, 5.218]]}}, "structure_relaxed_by_dft": {"cubic_cell_side_angstrom": 10.58, "positions_angstrom": {"C": [[5.555, 0.52, 2.278], [0.013, 1.19, 3.937], [1.753, 4.035, 8.129], [6.578, 8.212, 1.41], [4.109, 4.155, 5.985], [1.732, 6.405, 10.438], [9.333, 4.041, 4.331], [4.475, 7.487, 9.37], [9.902, 2.548, 6.735], [2.909, 0.134, 3.915], [6.434, 0.506, 7.576], [10.265, 4.517, 10.482], [7.123, 10.508, 10.31], [2.625, 6.686, 6.948], [7.364, 5.541, 10.348], [1.379, 7.936, 3.967], [6.67, 3.325, 6.99], [3.826, 9.385, 7.006], [3.324, 6.009, 3.897], [3.828, 1.904, 7.983], [5.516, 6.604, 6.342], [5.238, 8.62, 4.198], [8.358, 2.619, 9.379], [5.632, 2.646, 10.25], [7.186, 3.204, 2.057], [1.859, 9.202, 9.391], [10.534, 8.325, 3.38], [2.067, 2.717, 5.36], [9.19, 10.47, 8.162], [2.559, 3.277, 0.081], [9.66, 7.485, 9.644], [4.848, 1.183, 5.302], [9.177, 8.046, 0.448], [4.326, 10.489, 9.976], [8.387, 10.395, 2.442], [9.009, 5.322, 7.71], [10.141, 5.129, 4.564], [1.269, 7.37, 7.443], [6.21, 5.108, 4.025], [0.752, 10.042, 1.44], [3.935, 3.048, 2.912], [3.521, 8.73, 1.667], [0.732, 1.502, 9.31], [8.782, 5.952, 2.429], [4.57, 4.728, 8.835], [1.259, 6.703, 1.261], [9.023, 7.433, 5.664], [7.662, 1.584, 4.656], [1.039, 10.58, 6.472], [4.862, 5.221, 1.069], [0.612, 5.251, 5.571]], "H": [[9.103, 8.523, 5.704], [9.128, 7.97, 8.808], [1.858, 8.805, 4.437], [8.821, 9.824, 7.362], [3.973, 5.747, 1.43], [6.423, 7.224, 6.348], [0.247, 9.957, 6.011], [6.268, 8.77, 4.582], [7.929, 9.817, 3.271], [6.749, 10.069, 7.276], [9.607, 9.825, 8.943], [6.063, 8.119, 0.433], [0.602, 4.236, 2.427], [0.331, 1.859, 3.107], [9.933, 2.019, 1.015], [8.063, 5.838, 7.482], [6.64, 9.708, 9.719], [8.035, 7.14, 6.005]], "Si": [[5.478, 5.982, 9.964], [7.769, 0.842, 8.887], [9.991, 2.639, 10.24], [4.261, 3.909, 10.506], [5.271, 9.128, 2.391], [7.254, 1.336, 2.886], [2.728, 2.311, 1.633], [9.498, 6.853, 3.927], [7.228, 3.529, 0.151], [1.976, 9.266, 7.46], [3.588, 8.848, 10.305], [10.261, 6.424, 6.721], [5.066, 6.678, 4.465], [5.579, 0.832, 0.362], [5.851, 4.724, 5.94], [4.251, 7.551, 7.45], [2.486, 10.26, 2.169], [2.006, 6.499, 5.162], [10.523, 1.015, 7.615], [0.137, 8.234, 1.506], [7.944, 9.434, 0.929], [3.26, 4.96, 7.502], [2.332, 2.451, 8.969], [5.345, 3.083, 8.41], [4.602, 0.214, 8.156], [10.466, 5.275, 1.631], [8.493, 3.48, 7.641], [5.493, 4.142, 2.506], [3.202, 4.068, 4.361], [2.55, 7.259, 2.6], [4.385, 1.321, 3.524], [6.517, 1.619, 6.018], [1.556, 1.009, 4.905], [3.693, 2.36, 6.206], [1.456, 4.657, 9.887], [9.067, 5.674, 9.511], [7.913, 4.513, 3.251], [1.167, 0.005, 10.306], [0.963, 7.589, 9.259], [10.141, 10.258, 2.962], [9.324, 2.257, 4.923], [0.88, 3.641, 6.507], [7.825, 6.824, 1.153], [4.189, 9.94, 5.206]]}}, "run_times": ["melt and quenches on learned NEPs in LAMMPS, and an anneal on PET-MAD-S 1.6, 6 runs (112 to 113 atoms): 2,830 to 5,037 s each on 4 vCPUs (AMD EPYC, Intel Xeon).", "r²SCAN+rVV10 relaxation in VASP, 6 runs (112 to 113 atoms): 244 to 944 s each on 16 vCPUs (AMD EPYC, Intel Xeon).", "r²SCAN response to a field in VASP, with no result, 3 runs: 69 to 84 s each on 16 vCPUs (AMD EPYC).", "r²SCAN+rVV10 elastic constants in VASP, 6 runs (112 to 113 atoms): 791 to 1,185 s each on 16 vCPUs (AMD EPYC, Intel Xeon).", "HSE06 levels in VASP, 4 runs (112 to 113 atoms): 60 to 786 s each on 16 vCPUs (AMD EPYC, Intel Xeon).", "r²SCAN optical spectrum in VASP, 4 runs (112 to 113 atoms): 444 to 725 s each on 16 vCPUs (AMD EPYC).", "r²SCAN response to a field in VASP (112 atoms): 1,144 s on 16 vCPUs (AMD EPYC).", "r²SCAN+rVV10 force constants in VASP (112 atoms): 801 s on 16 vCPUs (AMD EPYC)."]}